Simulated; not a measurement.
{"formula": "KAgPuBr5", "space_group": "C2/c", "property": "Bader charges", "method": {"name": "r²SCAN+U (U = 1 eV on Pu), with Bader's analysis of the density", "program": "our DFT code", "known_error": "In our tests on over 100 crystals, our DFT code's and VASP's mean charges of an element differed by 0.01 e in the median, and by about 0.3 e at most, in perchlorates, where our DFT code's match a calculation with all the electrons."}, "notes": ["A Bader charge is not an oxidation state: in a salt it's usually smaller, and in an alloy it also counts how the atoms share the space.", "Our own script averages the atoms' charges, and gives any maximum of the density on a bond between two like atoms of a non-metal or metalloid to those atoms.", "The values leave out spin–orbit coupling.", "The remaining notes are on the crystal's structure and ground state.", "With spin–orbit coupling a gap in r²SCAN+U is usually too narrow, so it needn't be nearer the real one than the gap without.", "r²SCAN+U can choose the wrong magnetic order, or give one to a crystal that really has none."], "caution": "The crystal's structure or ground state is in some doubt; see the notes after the results.", "structure": {"cell": {"a": 9.298, "b": 12.724, "c": 10.664, "beta": 112.11}, "sites": [["K", "4e", 0, 0.3618, 0.25], ["Ag", "4e", 0, 0.6872, 0.25], ["Pu", "4a", 0, 0, 0], ["Br", "4e", 0, 0.0939, 0.25], ["Br", "8f", 0.1313, 0.1992, 0.6115], ["Br", "8f", 0.1867, 0.4367, 0.9536]], "relaxed_in": "r²SCAN+U (U = 1 eV on Pu)", "starting_structure": "a calculated one from the Alexandria database"}, "values": {"mean_charges_e": {"K": 0.88, "Ag": 0.51, "Pu": 1.95, "Br": -0.67}, "mean_basin_volumes_Å3": {"K": 24.2, "Ag": 25.0, "Pu": 21.8, "Br": 42.3}}, "ground_state": {"method": "r²SCAN+U", "program": "our DFT code", "energy_above_hull_meV_per_atom": 40, "magnetic_order": "ferromagnetic", "kind_of_order_is_decided_in_this_method": false}, "notes_on_the_results": {"notes": ["The basins leave out 3% of the cell, where the density is under 0.001 electrons per bohr³.", "The remaining notes are on the crystal's structure and ground state.", "The ground state's moments on plutonium are the spins alone, without the orbital moments that spin–orbit coupling brings. The real moments on plutonium, and their order, may be quite different, or they may vanish.", "The magnetic order is undecided, since the lowest states are too close to rank with confidence."]}, "run_times": {"this_property": ["Our DFT code, r²SCAN+U single point with Bader charges (16 atoms, 96 k-points, spin-polarised): 1.8 min on 16 vCPUs (Intel Xeon)."]}}